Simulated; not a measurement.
{"formula": "La4IrPt3", "space_group": "Pmm2", "property": "Bader charges", "method": {"name": "r²SCAN, with Bader's analysis of the density", "program": "our DFT code", "known_error": "In our tests on over 100 crystals, our DFT code's and VASP's mean charges of an element differed by 0.01 e in the median, and by about 0.3 e at most, in perchlorates, where our DFT code's match a calculation with all the electrons."}, "notes": ["Sites are numbered by element in the order of the structure's list, and are given only where an element's atoms differ by 0.05 e or more.", "A Bader charge is not an oxidation state: in a salt it's usually smaller, and in an alloy it also counts how the atoms share the space.", "Our own script averages the atoms' charges, and gives any maximum of the density on a bond between two like atoms of a non-metal or metalloid to those atoms.", "Electrons between the atoms, as in an electride, count as an atom's unless the density has a maximum there.", "The values leave out spin–orbit coupling."], "structure": {"cell": {"a": 4.001, "b": 4.482, "c": 11.123}, "sites": [["La", "1a", 0, 0, 0], ["La", "1b", 0, 0.5, 0.2799], ["La", "1c", 0.5, 0, 0.5156], ["La", "1d", 0.5, 0.5, 0.7817], ["Ir", "1a", 0, 0, 0.739], ["Pt", "1b", 0, 0.5, 0.5547], ["Pt", "1c", 0.5, 0, 0.2361], ["Pt", "1d", 0.5, 0.5, 0.0574]], "relaxed_in": "r²SCAN", "starting_structure": "a calculated one from the Alexandria database"}, "values": {"mean_charges_e": {"La": 1.48, "Ir": -1.55, "Pt": -1.46}, "charges_of_unlike_sites_e": {"La1": 1.47, "La2": 1.52, "La3": 1.51, "La4": 1.44}, "mean_basin_volumes_Å3": {"La": 21.5, "Ir": 28.1, "Pt": 28.4}}, "ground_state": {"method": "r²SCAN", "program": "our DFT code", "energy_above_hull_meV_per_atom": 7, "magnetic_order": "none"}, "run_times": {"this_property": ["Our DFT code, r²SCAN single point with Bader charges (8 atoms, 432 k-points): 62 s on 4 vCPUs (AMD EPYC)."]}}